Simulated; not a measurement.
{"material": "amorphous Hf₄₂Ti₃₁Ta₂₇ oxide", "nominal_atomic_percent": {"Hf": 13.4, "O": 68.1, "Ta": 8.61, "Ti": 9.89}, "how_its_cells_were_made": "The learned potential PET-MAD-S 1.6 cooled 6 melts of about 98 atoms (starting temperature 4400 to 4500 K) at 97 to 290 K/ps, with its pressure corrected to DFT's, to 45% of their starting temperature, and then to 300 K in a few ps. VASP, in r²SCAN+rVV10 without spin, then relaxed each glass's atoms and volume at 0 K. Springs kept the hot anions from pairing. So fast a quench leaves more disorder than a real glass has, and the composition may really crystallise or unmix.", "cell": "Number 5 of 6. One cell's values scatter about the glass's.", "atoms_in_the_cell": {"Hf": 13, "O": 66, "Ta": 8, "Ti": 10}, "structure": {"method": "A learned potential's quench, last relaxed in r²SCAN+rVV10 by our DFT code.", "cubic_cell_side_angstrom": 10.467, "positions_angstrom": {"Hf": [[1.07, 1.13, 2.78], [7.85, 6.09, 3.23], [2.56, 2.91, 0.05], [6.39, 0.75, 0.87], [1.19, 8.49, 4.18], [10.38, 6.92, 8.95], [3.68, 5.87, 3.94], [8.05, 1.06, 8.16], [7.74, 2.68, 3.02], [0.9, 4.33, 4.6], [3.93, 9.71, 3.35], [4.93, 2.29, 8.3], [8.02, 7.92, 0.67]], "O": [[9.54, 0.98, 9.53], [9.85, 5.33, 3.19], [10.23, 4.07, 0.79], [6.62, 10.03, 7.22], [0.72, 7.6, 2.38], [2.06, 9.8, 2.44], [4.34, 5.9, 5.91], [3.34, 3.82, 4.58], [6.82, 4.84, 9.77], [2.85, 2.49, 2.02], [1.21, 0.76, 7.35], [8.01, 2.07, 0.99], [1.04, 1.66, 0.81], [6.64, 2.01, 6.83], [3.2, 7.82, 3.69], [9.76, 4.35, 5.85], [7.83, 6.98, 5.23], [2.24, 4.92, 0.39], [4.59, 4.61, 2.56], [1.72, 10.01, 10.0], [9.77, 2.22, 2.63], [8.58, 8.07, 2.81], [3.9, 1.43, 6.75], [0.99, 3.06, 9.14], [7.24, 0.63, 3.14], [7.45, 4.42, 2.02], [0.88, 8.39, 7.92], [9.39, 6.46, 0.5], [4.0, 3.93, 7.76], [5.77, 2.57, 1.89], [3.42, 6.45, 8.46], [9.19, 9.98, 7.41], [6.55, 1.58, 9.41], [4.61, 3.48, 10.26], [7.41, 4.39, 4.51], [3.31, 1.11, 3.97], [4.0, 9.09, 8.33], [1.66, 3.63, 6.59], [6.16, 7.15, 7.25], [5.7, 9.74, 9.92], [10.45, 10.15, 3.99], [1.12, 5.56, 8.01], [8.76, 7.38, 7.75], [10.2, 10.13, 1.64], [4.67, 10.44, 1.67], [3.63, 1.29, 9.55], [1.94, 5.93, 5.36], [1.86, 5.19, 2.91], [7.75, 9.82, 1.16], [2.34, 9.8, 5.29], [8.31, 1.98, 4.97], [9.22, 5.14, 8.6], [6.82, 6.66, 1.58], [5.32, 9.87, 4.77], [9.04, 2.72, 7.6], [3.28, 8.33, 0.5], [5.75, 6.39, 3.96], [5.74, 2.13, 4.4], [1.25, 7.05, 0.08], [8.08, 9.73, 4.97], [6.93, 4.75, 6.98], [6.92, 7.57, 9.47], [10.3, 7.85, 5.45], [4.69, 6.08, 0.5], [1.14, 2.22, 4.59], [9.88, 8.74, 9.99]], "Ta": [[6.66, 0.59, 5.25], [2.3, 1.15, 5.87], [0.33, 10.03, 8.6], [4.27, 2.77, 3.3], [2.87, 5.25, 7.07], [0.54, 5.65, 1.51], [5.78, 4.59, 0.92], [7.46, 5.94, 8.42]], "Ti": [[9.8, 2.31, 0.57], [5.79, 8.77, 8.28], [8.78, 9.86, 2.98], [3.15, 6.55, 10.24], [8.79, 8.37, 6.13], [3.76, 9.83, 10.0], [8.14, 3.46, 6.01], [0.15, 3.87, 7.8], [0.99, 8.91, 0.98], [6.23, 6.07, 5.7]]}}, "density": {"method": "The volume that VASP's r²SCAN+rVV10 gave after the learned potential's quench.", "known_error": "It was 4% from the measured density (root mean square) in 45 oxide glasses and dense films.", "g_per_cm3": 7.68}, "thermal_conductivity": {"method": "Calculated by the harmonic theory of Allen and Feldman, in r²SCAN+rVV10 without spin, by our plane-wave PAW DFT code. That relaxed the cell's atoms again at its volume, to 0.003 eV/Å, and found its force constants by perturbation theory, at 500 eV and Γ. They were interpolated to 4×4×4 wavevectors, with the long-ranged forces of the Born charges. A mode's diffusivity sums its couplings to the others by the heat flux, and we gave that sum's delta function a Gaussian's standard deviation of 1.2 meV, which is four spacings of the lower half of the modes. The modes have Bose–Einstein statistics, and the structure is frozen at every temperature. Anharmonicity, the long free paths of sound waves, any electrons' heat and a film's interfaces are left out.", "known_error": "It usually reads low, and it failed its check on films. For about 55 bulk oxide glasses at room temperature, it gave a median 0.8 of the measured value, and 0.65 to 1.1 for eight in ten. About a quarter of those were measured as diffusivities, which we multiplied by our own heat capacities. For 19 oxide and nitride films the median was 0.8 too, but that range was 0.5 to 1.6, and it predicted the changes between one laboratory's films no better than assuming none. In–Zn and In–Ga–Zn oxides read 0.45 to 0.75, and no oxide of Hf or Zr could be checked. Other temperatures are nearly unchecked, and the cold values can be much lower still, as Si₃N₄'s was at 100 K.", "at_300_k_w_per_m_k": 0.919, "along_x_y_and_z_at_300_k_w_per_m_k": [0.913, 0.929, 0.915], "by_temperature_w_per_m_k": {"100 K": 0.416, "150 K": 0.597, "200 K": 0.738, "250 K": 0.842, "300 K": 0.919, "400 K": 1.02, "500 K": 1.07, "600 K": 1.11}}, "dielectric_response": {"method": "Perturbation theory in r²SCAN+rVV10 by our DFT code, on a shifted 2×2×2 mesh, with the ions' part from the harmonic modes at Γ. One soft mode can dominate that part in a cell.", "known_error": "These weren't themselves checked against measurements. In 356 oxide cells both constants were a median 2% above those of a method in VASP, whose static constant erred by about 25% against measured oxides. That one was 1.6 to 1.8 times too high for five of nine films with much La or Zr, and only 0.4 to 0.6 of the four highest measured constants, those of Nb₂O₅, SrTa₂O₆, LaLuO₃ and a bismuth borate.", "electronic_dielectric_constant": 4.96, "static_dielectric_constant": 25.6, "mean_born_charges_e": {"Hf": 5.22, "O": -2.58, "Ta": 6.51, "Ti": 5.03}}, "notes_on_the_results": {"remarks": ["1 of the 6 melts showed Bragg peaks at first, and ended amorphous only when cooled again, faster."]}, "run_times": ["r²SCAN+rVV10 relaxation, perturbation theory with a field and Allen–Feldman sums in our DFT code (97 atoms): 543 s on 16 vCPUs (AMD EPYC)."]}